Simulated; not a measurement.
{"series": "ZrO2 with 1 X on cation sites and 1 N on anion sites, in a cell of 32 formula units, stress-free", "what_changes": "the element X", "about": "These values are gathered from the members' own records, and the series may have further members that aren't given here. A pair of members is compared in the methods that have both. The methods disagree on it if two put it in opposite orders, each by more than any stated margin, and it's otherwise too close to tell if one is within that margin. Signs are counted likewise. A percentage is null where the mean size is within the margin. Agreement between methods doesn't show that they're right.", "quantities": [{"quantity": "the monoclinic (P2₁/c) phase's energy over the polar phase's, in meV per formula unit", "methods_and_checks": ["DFT, from structures that the learned potential PET-MAD proposed. Each semilocal functional has its own relaxations, and any other method is a single point on those of r²SCAN+rVV10. The nearest checks against measurements follow, for r²SCAN+rVV10. The tetragonal phase's energy over the monoclinic's at 0 K, against the heats of that change in hot HfO2 and ZrO2: 28% too high on 2 values (mark 30%); the change is 98% off. This missed our marks. Whether the dopants with which one lab found a high remanent polarisation (Y, La, Sr, Ba, Nd, Sm and Er) favour polar over monoclinic HfO2, at 6.25%, more than those with a low one (Al, Ga, In, Mg, Co and Ni): 42 of 42 pairs go the right way. This met our marks. The order within either group wasn't tested. Which way HfO2's phases move with more Y, Sr, Ba, Mg or Ce, against experiment: 5 of 6 go the right way. This met our marks. The wrong one is Mg's."], "members": [{"member": "Nb", "r²SCAN+rVV10": -36.9, "r²SCAN": -52.9, "PBEsol": -55.5, "LDA": -42.9, "HSE06": -65.0}, {"member": "Ta", "r²SCAN+rVV10": -37.0, "r²SCAN": -53.2, "PBEsol": -55.6, "LDA": -42.8, "HSE06": -65.4}, {"member": "V", "r²SCAN+rVV10": -33.4, "r²SCAN": -48.3, "PBEsol": -52.5, "LDA": -40.2, "HSE06": -59.9}], "agreement": {"margin": 2.0, "all methods": {"on_each_member's_sign": {"agree": 3, "disagree": 0}, "on_each_pair's_order": {"agree": 2, "disagree": 0, "too_close_to_tell": 1}}, "r²SCAN against r²SCAN+rVV10": {"on_each_member's_sign": {"agree": 3, "disagree": 0}, "on_each_pair's_order": {"agree": 2, "disagree": 0, "too_close_to_tell": 1}, "mean_difference": -15.7, "mean_absolute_difference_as_percent_of_the_mean_size": 43.9, "mean_absolute_difference_in_changes_between_members_as_percent_of_their_mean_size": 36.1}, "PBEsol against r²SCAN+rVV10": {"on_each_member's_sign": {"agree": 3, "disagree": 0}, "on_each_pair's_order": {"agree": 2, "disagree": 0, "too_close_to_tell": 1}, "mean_difference": -18.8, "mean_absolute_difference_as_percent_of_the_mean_size": 52.5, "mean_absolute_difference_in_changes_between_members_as_percent_of_their_mean_size": 13.9}, "LDA against r²SCAN+rVV10": {"on_each_member's_sign": {"agree": 3, "disagree": 0}, "on_each_pair's_order": {"agree": 2, "disagree": 0, "too_close_to_tell": 1}, "mean_difference": -6.2, "mean_absolute_difference_as_percent_of_the_mean_size": 17.3, "mean_absolute_difference_in_changes_between_members_as_percent_of_their_mean_size": 27.8}, "HSE06 against r²SCAN+rVV10": {"on_each_member's_sign": {"agree": 3, "disagree": 0}, "on_each_pair's_order": {"agree": 2, "disagree": 0, "too_close_to_tell": 1}, "mean_difference": -27.7, "mean_absolute_difference_as_percent_of_the_mean_size": 77.4, "mean_absolute_difference_in_changes_between_members_as_percent_of_their_mean_size": 52.8}}}, {"quantity": "the tetragonal (P4₂/nmc) phase's energy over the polar phase's, in meV per formula unit", "methods_and_checks": ["DFT, from structures that the learned potential PET-MAD proposed. Each semilocal functional has its own relaxations, and any other method is a single point on those of r²SCAN+rVV10. The nearest checks against measurements follow, for r²SCAN+rVV10. The tetragonal phase's energy over the monoclinic's at 0 K, against the heats of that change in hot HfO2 and ZrO2: 28% too high on 2 values (mark 30%); the change is 98% off. This missed our marks. Whether the dopants with which one lab found a high remanent polarisation (Y, La, Sr, Ba, Nd, Sm and Er) favour polar over monoclinic HfO2, at 6.25%, more than those with a low one (Al, Ga, In, Mg, Co and Ni): 42 of 42 pairs go the right way. This met our marks. The order within either group wasn't tested. Which way HfO2's phases move with more Y, Sr, Ba, Mg or Ce, against experiment: 5 of 6 go the right way. This met our marks. The wrong one is Mg's."], "members": [{"member": "Nb", "r²SCAN+rVV10": 24.7, "r²SCAN": 27.7, "PBEsol": 25.1, "LDA": 10.3, "HSE06": 28.9}, {"member": "Ta", "r²SCAN+rVV10": 28.5, "r²SCAN": 31.2, "PBEsol": 28.7, "LDA": 14.1, "HSE06": 33.3}, {"member": "V", "r²SCAN+rVV10": 14.6, "r²SCAN": 18.5, "PBEsol": 14.6, "LDA": -1.0, "HSE06": 21.4}], "agreement": {"margin": 2.0, "all methods": {"on_each_member's_sign": {"agree": 2, "disagree": 0, "too_close_to_tell": 1}, "on_each_pair's_order": {"agree": 3, "disagree": 0}}, "r²SCAN against r²SCAN+rVV10": {"on_each_member's_sign": {"agree": 3, "disagree": 0}, "on_each_pair's_order": {"agree": 3, "disagree": 0}, "mean_difference": 3.2, "mean_absolute_difference_as_percent_of_the_mean_size": 14.2, "mean_absolute_difference_in_changes_between_members_as_percent_of_their_mean_size": 8.6}, "PBEsol against r²SCAN+rVV10": {"on_each_member's_sign": {"agree": 3, "disagree": 0}, "on_each_pair's_order": {"agree": 3, "disagree": 0}, "mean_difference": 0.2, "mean_absolute_difference_as_percent_of_the_mean_size": 0.9, "mean_absolute_difference_in_changes_between_members_as_percent_of_their_mean_size": 2.9}, "LDA against r²SCAN+rVV10": {"on_each_member's_sign": {"agree": 2, "disagree": 0, "too_close_to_tell": 1}, "on_each_pair's_order": {"agree": 3, "disagree": 0}, "mean_difference": -14.8, "mean_absolute_difference_as_percent_of_the_mean_size": 65.5, "mean_absolute_difference_in_changes_between_members_as_percent_of_their_mean_size": 8.6}, "HSE06 against r²SCAN+rVV10": {"on_each_member's_sign": {"agree": 3, "disagree": 0}, "on_each_pair's_order": {"agree": 3, "disagree": 0}, "mean_difference": 5.27, "mean_absolute_difference_as_percent_of_the_mean_size": 23.3, "mean_absolute_difference_in_changes_between_members_as_percent_of_their_mean_size": 18.7}}}, {"quantity": "the polar phase's gap, in eV", "methods_and_checks": ["DFT, from structures that the learned potential PET-MAD proposed. Each semilocal functional has its own relaxations, and any other method is a single point on those of r²SCAN+rVV10. The gap counts a defect's level. The nearest checks against measurements follow. The HSE06 gap, against a film of Hf0.5Zr0.5O2: 6% too high on 1 value (mark 10%). This met our marks."], "members": [{"member": "Nb", "r²SCAN+rVV10": 3.61, "r²SCAN": 3.63, "PBEsol": 3.2, "LDA": 3.19, "HSE06": 4.59}, {"member": "Ta", "r²SCAN+rVV10": 3.92, "r²SCAN": 3.94, "PBEsol": 3.46, "LDA": 3.45, "HSE06": 4.91}, {"member": "V", "r²SCAN+rVV10": 2.43, "r²SCAN": 2.47, "PBEsol": 2.09, "LDA": 2.08, "HSE06": 3.8}], "agreement": {"margin": 0.03, "all methods": {"on_each_member's_sign": {"agree": 3, "disagree": 0}, "on_each_pair's_order": {"agree": 3, "disagree": 0}}, "r²SCAN against r²SCAN+rVV10": {"on_each_member's_sign": {"agree": 3, "disagree": 0}, "on_each_pair's_order": {"agree": 3, "disagree": 0}, "mean_difference": 0.0267, "mean_absolute_difference_as_percent_of_the_mean_size": 0.8, "mean_absolute_difference_in_changes_between_members_as_percent_of_their_mean_size": 1.3}, "PBEsol against r²SCAN+rVV10": {"on_each_member's_sign": {"agree": 3, "disagree": 0}, "on_each_pair's_order": {"agree": 3, "disagree": 0}, "mean_difference": -0.403, "mean_absolute_difference_as_percent_of_the_mean_size": 12.1, "mean_absolute_difference_in_changes_between_members_as_percent_of_their_mean_size": 8.1}, "LDA against r²SCAN+rVV10": {"on_each_member's_sign": {"agree": 3, "disagree": 0}, "on_each_pair's_order": {"agree": 3, "disagree": 0}, "mean_difference": -0.413, "mean_absolute_difference_as_percent_of_the_mean_size": 12.4, "mean_absolute_difference_in_changes_between_members_as_percent_of_their_mean_size": 8.1}, "HSE06 against r²SCAN+rVV10": {"on_each_member's_sign": {"agree": 3, "disagree": 0}, "on_each_pair's_order": {"agree": 3, "disagree": 0}, "mean_difference": 1.11, "mean_absolute_difference_as_percent_of_the_mean_size": 33.5, "mean_absolute_difference_in_changes_between_members_as_percent_of_their_mean_size": 26.2}}}, {"quantity": "the barrier to uniform reversal by the tetragonal structure, in meV per formula unit", "methods_and_checks": ["DFT, from structures that the learned potential PET-MAD proposed. Each semilocal functional has its own relaxations, and any other method is a single point on those of r²SCAN+rVV10. A barrier is its top over the starting state, so it leaves out the larger climb from any lower structure on the way. Barriers have no measured values. The nearest checks against measurements follow, for r²SCAN+rVV10. The steepest slope of a uniform reversal's energy against its polarisation, on the route where it's least, against the coercive fields along c of (111) HfO2 films with Ce, Y or Zr: 7.7 times as large on 5 values (mark 50%). This missed our marks. Films switch by nuclei and moving walls."], "members": [{"member": "Nb", "r²SCAN+rVV10": 39.1, "r²SCAN": 37.7, "PBEsol": 39.7, "LDA": 38.3, "HSE06": 37.9}, {"member": "Ta", "r²SCAN+rVV10": 42.4, "r²SCAN": 41.2, "PBEsol": 42.1, "LDA": 40.0, "HSE06": 41.6}, {"member": "V", "r²SCAN+rVV10": 39.2, "r²SCAN": 37.6, "PBEsol": 38.6, "LDA": 37.8, "HSE06": 39.5}], "agreement": {"margin": 2.0, "all methods": {"on_each_member's_sign": {"agree": 3, "disagree": 0}, "on_each_pair's_order": {"agree": 1, "disagree": 0, "too_close_to_tell": 2}}, "r²SCAN against r²SCAN+rVV10": {"on_each_member's_sign": {"agree": 3, "disagree": 0}, "on_each_pair's_order": {"agree": 2, "disagree": 0, "too_close_to_tell": 1}, "mean_difference": -1.4, "mean_absolute_difference_as_percent_of_the_mean_size": 3.5, "mean_absolute_difference_in_changes_between_members_as_percent_of_their_mean_size": 12.1}, "PBEsol against r²SCAN+rVV10": {"on_each_member's_sign": {"agree": 3, "disagree": 0}, "on_each_pair's_order": {"agree": 2, "disagree": 0, "too_close_to_tell": 1}, "mean_difference": -0.1, "mean_absolute_difference_as_percent_of_the_mean_size": 1.2, "mean_absolute_difference_in_changes_between_members_as_percent_of_their_mean_size": 36.4}, "LDA against r²SCAN+rVV10": {"on_each_member's_sign": {"agree": 3, "disagree": 0}, "on_each_pair's_order": {"agree": 1, "disagree": 0, "too_close_to_tell": 2}, "mean_difference": -1.53, "mean_absolute_difference_as_percent_of_the_mean_size": 3.8, "mean_absolute_difference_in_changes_between_members_as_percent_of_their_mean_size": 48.5}, "HSE06 against r²SCAN+rVV10": {"on_each_member's_sign": {"agree": 3, "disagree": 0}, "on_each_pair's_order": {"agree": 2, "disagree": 0, "too_close_to_tell": 1}, "mean_difference": -0.567, "mean_absolute_difference_as_percent_of_the_mean_size": 1.9, "mean_absolute_difference_in_changes_between_members_as_percent_of_their_mean_size": 45.5}}}, {"quantity": "the barrier to uniform reversal across the cation planes, in meV per formula unit", "methods_and_checks": ["DFT, from structures that the learned potential PET-MAD proposed. Each semilocal functional has its own relaxations, and any other method is a single point on those of r²SCAN+rVV10. A barrier is its top over the starting state, so it leaves out the larger climb from any lower structure on the way. Barriers have no measured values. The nearest checks against measurements follow, for r²SCAN+rVV10. The steepest slope of a uniform reversal's energy against its polarisation, on the route where it's least, against the coercive fields along c of (111) HfO2 films with Ce, Y or Zr: 7.7 times as large on 5 values (mark 50%). This missed our marks. Films switch by nuclei and moving walls."], "members": [{"member": "Nb", "r²SCAN+rVV10": 127.4, "r²SCAN": 140.0, "PBEsol": 131.9, "LDA": 128.6, "HSE06": 160.2}, {"member": "Ta", "r²SCAN+rVV10": 128.6, "r²SCAN": 140.9, "PBEsol": 133.1, "LDA": 129.9, "HSE06": 161.4}, {"member": "V", "r²SCAN+rVV10": 125.0, "r²SCAN": 139.5, "PBEsol": 129.4, "LDA": 123.5, "HSE06": 161.0}], "agreement": {"margin": 2.0, "all methods": {"on_each_member's_sign": {"agree": 3, "disagree": 0}, "on_each_pair's_order": {"agree": 0, "disagree": 0, "too_close_to_tell": 3}}, "r²SCAN against r²SCAN+rVV10": {"on_each_member's_sign": {"agree": 3, "disagree": 0}, "on_each_pair's_order": {"agree": 0, "disagree": 0, "too_close_to_tell": 3}, "mean_difference": 13.1, "mean_absolute_difference_as_percent_of_the_mean_size": 10.3, "mean_absolute_difference_in_changes_between_members_as_percent_of_their_mean_size": 61.1}, "PBEsol against r²SCAN+rVV10": {"on_each_member's_sign": {"agree": 3, "disagree": 0}, "on_each_pair's_order": {"agree": 2, "disagree": 0, "too_close_to_tell": 1}, "mean_difference": 4.47, "mean_absolute_difference_as_percent_of_the_mean_size": 3.5, "mean_absolute_difference_in_changes_between_members_as_percent_of_their_mean_size": 2.8}, "LDA against r²SCAN+rVV10": {"on_each_member's_sign": {"agree": 3, "disagree": 0}, "on_each_pair's_order": {"agree": 2, "disagree": 0, "too_close_to_tell": 1}, "mean_difference": 0.333, "mean_absolute_difference_as_percent_of_the_mean_size": 1.0, "mean_absolute_difference_in_changes_between_members_as_percent_of_their_mean_size": 77.8}, "HSE06 against r²SCAN+rVV10": {"on_each_member's_sign": {"agree": 3, "disagree": 0}, "on_each_pair's_order": {"agree": 0, "disagree": 0, "too_close_to_tell": 3}, "mean_difference": 33.9, "mean_absolute_difference_as_percent_of_the_mean_size": 26.7, "mean_absolute_difference_in_changes_between_members_as_percent_of_their_mean_size": 88.9}}}, {"quantity": "the barrier on the lowest free path found, in meV per formula unit", "methods_and_checks": ["DFT, from structures that the learned potential PET-MAD proposed. Each semilocal functional has its own relaxations, and any other method is a single point on those of r²SCAN+rVV10. A barrier is its top over the starting state, so it leaves out the larger climb from any lower structure on the way. On a free path the rows of atoms needn't reverse in step, so its barrier depends on the cell's size. The main method is r²SCAN+rVV10. The other methods have only the saddle that is highest in the main one. Barriers have no measured values. The nearest checks against measurements follow, for r²SCAN+rVV10. The steepest slope of a uniform reversal's energy against its polarisation, on the route where it's least, against the coercive fields along c of (111) HfO2 films with Ce, Y or Zr: 7.7 times as large on 5 values (mark 50%). This missed our marks. Films switch by nuclei and moving walls."], "members": [{"member": "Nb", "note": "Its rows are in step at its top.", "r²SCAN+rVV10": 38.8, "r²SCAN": 37.5, "PBEsol": 38.7, "LDA": 35.4, "HSE06": 37.4}, {"member": "Ta", "note": "Its rows are in step at its top.", "r²SCAN+rVV10": 41.3, "r²SCAN": 40.2, "PBEsol": 40.6, "LDA": 36.9, "HSE06": 40.4}, {"member": "V", "r²SCAN+rVV10": 29.6, "r²SCAN": 28.7, "PBEsol": 30.0, "LDA": 27.4, "HSE06": 29.4}], "agreement": {"margin": 2.0, "all methods": {"on_each_member's_sign": {"agree": 3, "disagree": 0}, "on_each_pair's_order": {"agree": 2, "disagree": 0, "too_close_to_tell": 1}}, "r²SCAN against r²SCAN+rVV10": {"on_each_member's_sign": {"agree": 3, "disagree": 0}, "on_each_pair's_order": {"agree": 3, "disagree": 0}, "mean_difference": -1.1, "mean_absolute_difference_as_percent_of_the_mean_size": 3.0, "mean_absolute_difference_in_changes_between_members_as_percent_of_their_mean_size": 3.4}, "PBEsol against r²SCAN+rVV10": {"on_each_member's_sign": {"agree": 3, "disagree": 0}, "on_each_pair's_order": {"agree": 2, "disagree": 0, "too_close_to_tell": 1}, "mean_difference": -0.133, "mean_absolute_difference_as_percent_of_the_mean_size": 1.1, "mean_absolute_difference_in_changes_between_members_as_percent_of_their_mean_size": 9.4}, "LDA against r²SCAN+rVV10": {"on_each_member's_sign": {"agree": 3, "disagree": 0}, "on_each_pair's_order": {"agree": 2, "disagree": 0, "too_close_to_tell": 1}, "mean_difference": -3.33, "mean_absolute_difference_as_percent_of_the_mean_size": 9.1, "mean_absolute_difference_in_changes_between_members_as_percent_of_their_mean_size": 18.8}, "HSE06 against r²SCAN+rVV10": {"on_each_member's_sign": {"agree": 3, "disagree": 0}, "on_each_pair's_order": {"agree": 3, "disagree": 0}, "mean_difference": -0.833, "mean_absolute_difference_as_percent_of_the_mean_size": 2.3, "mean_absolute_difference_in_changes_between_members_as_percent_of_their_mean_size": 10.3}}}, {"quantity": "the polarisation that reverses by the tetragonal structure, in μC/cm²", "methods_and_checks": ["DFT, from structures that the learned potential PET-MAD proposed. Each semilocal functional has its own relaxations, and any other method is a single point on those of r²SCAN+rVV10. The nearest checks against measurements follow, for r²SCAN+rVV10. The polarisation by the tetragonal route, against spontaneous ones inferred from Y-doped HfO2 films: 12% off on 3 values (mark 20%). This met our marks. That polarisation, against √3 times the remanent one of (111) HfO2 films with Ce, Y or Zr: 2.1 times as large on 5 values (mark 20%); the changes are 46% off; 2 of 2 go the right way. This missed our marks. A remanent value counts only the part of a film that is polar and switches."], "members": [{"member": "Nb", "r²SCAN+rVV10": 53.4, "r²SCAN": 51.3, "PBEsol": 54.3, "LDA": 56.3}, {"member": "Ta", "r²SCAN+rVV10": 53.5, "r²SCAN": 51.5, "PBEsol": 54.4, "LDA": 56.4}, {"member": "V", "r²SCAN+rVV10": 50.9, "r²SCAN": 48.6, "PBEsol": 51.8, "LDA": 54.2}], "agreement": {"margin": 0.3, "all methods": {"on_each_member's_sign": {"agree": 3, "disagree": 0}, "on_each_pair's_order": {"agree": 2, "disagree": 0, "too_close_to_tell": 1}}, "r²SCAN against r²SCAN+rVV10": {"on_each_member's_sign": {"agree": 3, "disagree": 0}, "on_each_pair's_order": {"agree": 2, "disagree": 0, "too_close_to_tell": 1}, "mean_difference": -2.13, "mean_absolute_difference_as_percent_of_the_mean_size": 4.1, "mean_absolute_difference_in_changes_between_members_as_percent_of_their_mean_size": 11.5}, "PBEsol against r²SCAN+rVV10": {"on_each_member's_sign": {"agree": 3, "disagree": 0}, "on_each_pair's_order": {"agree": 2, "disagree": 0, "too_close_to_tell": 1}, "mean_difference": 0.9, "mean_absolute_difference_as_percent_of_the_mean_size": 1.7, "mean_absolute_difference_in_changes_between_members_as_percent_of_their_mean_size": 0.0}, "LDA against r²SCAN+rVV10": {"on_each_member's_sign": {"agree": 3, "disagree": 0}, "on_each_pair's_order": {"agree": 2, "disagree": 0, "too_close_to_tell": 1}, "mean_difference": 3.03, "mean_absolute_difference_as_percent_of_the_mean_size": 5.8, "mean_absolute_difference_in_changes_between_members_as_percent_of_their_mean_size": 15.4}}}, {"quantity": "the polarisation that reverses across the cation planes, in μC/cm²", "methods_and_checks": ["DFT, from structures that the learned potential PET-MAD proposed. Each semilocal functional has its own relaxations, and any other method is a single point on those of r²SCAN+rVV10. The nearest checks against measurements follow, for r²SCAN+rVV10. The polarisation by the tetragonal route, against spontaneous ones inferred from Y-doped HfO2 films: 12% off on 3 values (mark 20%). This met our marks. That polarisation, against √3 times the remanent one of (111) HfO2 films with Ce, Y or Zr: 2.1 times as large on 5 values (mark 20%); the changes are 46% off; 2 of 2 go the right way. This missed our marks. A remanent value counts only the part of a film that is polar and switches."], "members": [{"member": "Nb", "r²SCAN+rVV10": 66.1, "r²SCAN": 67.6, "PBEsol": 66.0, "LDA": 65.9}, {"member": "Ta", "r²SCAN+rVV10": 66.4, "r²SCAN": 67.8, "PBEsol": 66.2, "LDA": 66.1}, {"member": "V", "r²SCAN+rVV10": 69.2, "r²SCAN": 70.9, "PBEsol": 68.8, "LDA": 67.8}], "agreement": {"margin": 0.3, "all methods": {"on_each_member's_sign": {"agree": 3, "disagree": 0}, "on_each_pair's_order": {"agree": 2, "disagree": 0, "too_close_to_tell": 1}}, "r²SCAN against r²SCAN+rVV10": {"on_each_member's_sign": {"agree": 3, "disagree": 0}, "on_each_pair's_order": {"agree": 2, "disagree": 0, "too_close_to_tell": 1}, "mean_difference": 1.53, "mean_absolute_difference_as_percent_of_the_mean_size": 2.3, "mean_absolute_difference_in_changes_between_members_as_percent_of_their_mean_size": 9.7}, "PBEsol against r²SCAN+rVV10": {"on_each_member's_sign": {"agree": 3, "disagree": 0}, "on_each_pair's_order": {"agree": 2, "disagree": 0, "too_close_to_tell": 1}, "mean_difference": -0.233, "mean_absolute_difference_as_percent_of_the_mean_size": 0.3, "mean_absolute_difference_in_changes_between_members_as_percent_of_their_mean_size": 9.7}, "LDA against r²SCAN+rVV10": {"on_each_member's_sign": {"agree": 3, "disagree": 0}, "on_each_pair's_order": {"agree": 2, "disagree": 0, "too_close_to_tell": 1}, "mean_difference": -0.633, "mean_absolute_difference_as_percent_of_the_mean_size": 0.9, "mean_absolute_difference_in_changes_between_members_as_percent_of_their_mean_size": 38.7}}}]}